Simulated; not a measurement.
{"formula": "AgSCl", "space_group": "Cm", "property": "Bader charges", "method": {"name": "r²SCAN+rVV10, with Bader's analysis of the density", "program": "our DFT code", "known_error": "In our tests on over 100 crystals, our DFT code's and VASP's mean charges of an element differed by 0.01 e in the median, and by about 0.3 e at most, in perchlorates, where our DFT code's match a calculation with all the electrons."}, "notes": ["A Bader charge is not an oxidation state: in a salt it's usually smaller, and in an alloy it also counts how the atoms share the space.", "Our own script averages the atoms' charges, and gives any maximum of the density on a bond between two like atoms of a non-metal or metalloid to those atoms.", "The remaining notes are on the crystal's structure and ground state.", "r²SCAN+rVV10 puts Cu's and Ag's filled d levels too high, so such a compound's gap is typically 1 to 2 eV too narrow, and can close."], "values": {"mean_charges_e": {"Ag": 0.63, "S": -0.08, "Cl": -0.55}, "mean_basin_volumes_Å3": {"Ag": 18.8, "S": 22.0, "Cl": 27.2}}, "structure": {"cell": {"a": 6.437, "b": 12.346, "c": 3.578, "beta": 106.98}, "sites": [["Ag", "4b", 0, 0.1351, 0], ["S", "4b", 0.262, 0.0795, 0.6391], ["Cl", "4b", 0.2193, 0.3383, 0.3537]], "relaxed_in": "r²SCAN+rVV10", "starting_structure": "a calculated one from the Alexandria database"}, "ground_state": {"method": "r²SCAN+rVV10", "program": "our DFT code", "energy_above_hull_meV_per_atom": 63, "magnetic_order": "none"}, "run_times": {"this_property": ["Our DFT code, r²SCAN+rVV10 single point with Bader charges (6 atoms, 325 k-points): 47 s on 4 vCPUs (Intel Xeon)."]}}